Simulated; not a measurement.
{"formula": "Ni3OF5", "space_group": "Pm", "property": "magnetic ground state among collinear orders", "method": {"name": "r²SCAN+U (U = 2.4 eV on Ni)", "program": "dft", "known_error": "On oxides and halides with a U in our tests, it told rightly whether a magnet has a net moment or is an antiferromagnet in 158 of 184, missed measured ordered moments by 0.3 μB on average, and gave an order to 10 of 11 that really have none. Its competing phases and elements may have used any of our builds. Put on one zero, their energies agreed within 0.13 meV per atom in nine of ten, but about one magnetic run in fifty ended in another state."}, "notes": ["The moments are spins alone, and a site's is that within a sphere whose radius is about 0.4 of its atom's shortest bond.", "A label such as Ni1 counts that element's sites, in the structure's order.", "In our tests on five chlorides and bromides, the gap in r²SCAN with a U was up to 1.5 eV too narrow. We have tested no fluoride, whose gap may be several eV too narrow."], "caution": "Some of these results are doubtful; see the notes after them.", "structure": {"cell": {"a": 6.578, "b": 3.055, "c": 10.413, "beta": 108.57}, "sites": [["Ni", "1a", 0, 0, 0], ["Ni", "1a", 0.3153, 0, 0.6571], ["Ni", "1a", 0.6519, 0, 0.3281], ["Ni", "1b", 0.158, 0.5, 0.341], ["Ni", "1b", 0.4789, 0.5, 0.9937], ["Ni", "1b", 0.8181, 0.5, 0.6642], ["O", "1a", 0.2201, 0, 0.4637], ["O", "1b", 0.1864, 0.5, 0.9983], ["F", "1a", 0.0869, 0, 0.2033], ["F", "1a", 0.4194, 0, 0.86], ["F", "1a", 0.5569, 0, 0.1269], ["F", "1a", 0.7497, 0, 0.5311], ["F", "1a", 0.8859, 0, 0.7954], ["F", "1b", 0.1212, 0.5, 0.6654], ["F", "1b", 0.4542, 0.5, 0.3259], ["F", "1b", 0.5171, 0.5, 0.6643], ["F", "1b", 0.788, 0.5, 0.9962], ["F", "1b", 0.8505, 0.5, 0.333]], "relaxed_in": "r²SCAN+U (U = 2.4 eV on Ni)", "starting_structure": "a calculated one from the Alexandria database"}, "values": {"magnetic_order": "antiferromagnetic", "kind_of_order_is_decided_in_this_method": true, "net_moment_μB_per_formula_unit": 0.0, "site_moments_μB": {"Ni1": [1.81, -1.81], "Ni2": [1.79, -1.79], "Ni3": [1.75, -1.75], "Ni4": [1.82, -1.82], "Ni5": [1.78, -1.78], "Ni6": [1.74, -1.74], "O1": [0.8, -0.8], "O2": [0.82, -0.82], "F2": [0.04, -0.04], "F3": [0.04, -0.04], "F6": [0.09, -0.09], "F7": [0.09, -0.09], "F8": [0.04, -0.04], "F9": [0.03, -0.03]}, "list_of_orders": [{"order": "the ground state's order (spins opposed in none of the Ni1–Ni1 pairs at 3.06 Å, half of the Ni2–Ni6 pairs at 3.63 Å, half of the Ni3–Ni4 pairs at 3.63 Å, all of the Ni3–Ni5 pairs at 3.64 Å, all of the Ni1–Ni6 pairs at 3.65 Å and all of the Ni3–Ni6 pairs at 3.65 Å)", "energy_meV_per_magnetic_atom": -18.0}, {"order": "spins opposed in none of the Ni1–Ni1 pairs at 3.06 Å, all of the Ni2–Ni6 pairs at 3.63 Å, all of the Ni3–Ni4 pairs at 3.63 Å, none of the Ni3–Ni5 pairs at 3.64 Å, all of the Ni1–Ni6 pairs at 3.65 Å and none of the Ni3–Ni6 pairs at 3.65 Å", "energy_meV_per_magnetic_atom": -14.9}, {"order": "spins opposed in none of the Ni1–Ni1 pairs at 3.06 Å, half of the Ni2–Ni6 pairs at 3.63 Å, half of the Ni3–Ni4 pairs at 3.63 Å, all of the Ni3–Ni5 pairs at 3.64 Å, all of the Ni1–Ni6 pairs at 3.65 Å and none of the Ni3–Ni6 pairs at 3.65 Å", "energy_meV_per_magnetic_atom": -14.7}, {"order": "parallel spins", "energy_meV_per_magnetic_atom": 0}, {"order": "spins opposed in all of the Ni1–Ni1 pairs at 3.06 Å, half of the Ni2–Ni6 pairs at 3.63 Å, half of the Ni3–Ni4 pairs at 3.63 Å, half of the Ni3–Ni5 pairs at 3.64 Å, half of the Ni1–Ni6 pairs at 3.65 Å and half of the Ni3–Ni6 pairs at 3.65 Å", "energy_meV_per_magnetic_atom": 19.1}]}, "ground_state": {"method": "r²SCAN+U", "program": "dft", "energy_above_hull_meV_per_atom": 70}, "notes_on_the_results": {"notes": ["By their coarse meshes of k-points, the list's energies can be several meV off.", "Spins are parallel out to 3.52 Å, and opposed in half of the Ni2–Ni6 pairs at 3.63 Å and in half of the Ni3–Ni4 pairs at 3.63 Å.", "This is the lowest state found from 49 collinear starts. The list's distances and energies, per Ni, are from rougher runs with fewer k-points, on the structure relaxed from parallel spins. With the two compared states relaxed and with the full k-points, this state lies 18.3 meV per Ni below parallel spins. The list leaves out further states, from −14.4 up."]}}